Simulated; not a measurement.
{"formula": "C19H20O", "space_group": "Cmc2_1", "property": "doping limits", "method": {"name": "r²SCAN+rVV10 supercells of the charged native defects, at one k-point, corrected for their size, and set against HSE06's band edges", "program": "VASP 6.6.1, with our DFT code for the band edges and the permittivity, and pydefect 0.10.1 for the correction", "known_error": "Where two crystals' limits differed by 0.75 eV or more, the one with the lower value had reached the higher measured carrier density in 26 of 26 p-type pairs, mostly against three oxides, and 36 of 47 n-type ones, and in wide gaps the limits can be too hopeful by 0.7 eV or more."}, "notes": ["A limit is the Fermi level at which the first of these native defects costs nothing, and says nothing of whether a dopant dissolves or is shallow.", "The remaining notes are on the crystal's structure and ground state.", "In a crystal of molecules, the gap in r²SCAN+rVV10 was typically 35 to 45% narrower than by G₀W₀ in our tests."], "caution": "Some of these results are doubtful; see the notes after them.", "structure": {"cell": {"a": 13.526, "b": 14.812, "c": 7.113}, "sites": [["C", "4a", 0, 0.1376, 0], ["C", "4a", 0, 0.1933, 0.1802], ["C", "4a", 0, 0.1878, 0.8101], ["C", "4a", 0, 0.2919, 0.7933], ["C", "4a", 0, 0.3194, 0.5855], ["C", "8b", 0.0538, 0.394, 0.0352], ["C", "8b", 0.087, 0.3336, 0.8963], ["C", "8b", 0.092, 0.0769, 1.0014], ["C", "8b", 0.1211, 0.4402, 0.1473], ["C", "8b", 0.1871, 0.3198, 0.8663], ["C", "8b", 0.2215, 0.4259, 0.1174], ["C", "8b", 0.2546, 0.3668, 0.9782], ["H", "4a", 0, 0.147, 0.2999], ["H", "4a", 0, 0.3929, 0.5741], ["H", "8b", 0.0654, 0.2358, 0.1929], ["H", "8b", 0.0653, 0.2931, 0.5145], ["H", "8b", 0.0926, 0.0324, 0.8796], ["H", "8b", 0.0897, 0.0349, 0.127], ["H", "8b", 0.0968, 0.4861, 0.2567], ["H", "8b", 0.1603, 0.1164, 1.0032], ["H", "8b", 0.1666, 0.1427, 0.4582], ["H", "8b", 0.2129, 0.2733, 0.7588], ["H", "8b", 0.2255, 0.0387, 0.704], ["O", "4a", 0, 0.1428, 0.6672]], "relaxed_in": "r²SCAN+rVV10", "starting_structure": "a measured one from the Crystallography Open Database"}, "values": {"host_band_gap_eV": 4.38, "p_type_limit_above_valence_band_eV": null, "n_type_limit_below_conduction_band_eV": 1.01, "growth_for_these_limits": "the only one that competing phases leave"}, "ground_state": {"method": "r²SCAN+rVV10", "program": "our DFT code", "energy_above_hull_meV_per_atom": 128, "magnetic_order": "none"}, "notes_on_the_results": {"notes": ["The limits are from vacancies of C, H and O; interstitial C, H and O; the antisites C on H, C on O, H on C, H on O, O on C and O on H. Of the sites of C and H, only three each were calculated. Net charges are in brackets, with any spin. The elements' usual charges are no guide here, so each is taken with its electrons paired at growing charges of both signs, up to one that is too great for it, and beyond 4 only as far as its ions' full charges lead. Unpaired electrons are tried where one of those states has a level for them. A listed state needn't be the defect's stable one anywhere in the gap, and at a high charge may include carriers that the host traps beside it. A defect that rebuilds its bonds in a way that wasn't calculated may cost less, which would make a limit too hopeful. The supercell has 160 atoms, and its images lie 12.3 Å apart. There, at one mean-value k-point, away from Γ, VASP relaxed 235 defect structures with PBEsol, and then, with r²SCAN+rVV10, each defect's best at each charge that it held. A relaxation stops, often at its first step in the second functional, once it is predicted to gain under 4 meV more in the first or 8 meV in the second, and that gain is counted. One that runs out of steps may have up to 50 meV left. The size correction (after Kumagai and Oba) uses a static permittivity of 2.7 to 3.9 by axis.", "Aligned by the mean electrostatic potential, HSE06's valence-band top lies 0.31 eV below r²SCAN+rVV10's, and its conduction-band bottom 0.36 eV above r²SCAN+rVV10's, whose gap is 3.71 eV with the supercell's settings. The chemical potentials are bounded by the crystal's competing phases, calculated in our DFT code with r²SCAN+rVV10 at 0 K, and by H₂ and O₂ at 1000 K and 1 bar, with free energies from CODATA and the NIST-JANAF tables. Any lower form of its own formula is ignored. These energies put the crystal 128 meV per atom above its competing phases of other formulas, so it is taken as level with them, which narrows the chemical potentials' range or fixes them. No growth is in equilibrium with so unstable a crystal. Its own atoms' chemical potentials are on average 0.13 eV higher than those that are used, and one element's may be many times that, which could shift a limit either way.", "p-type limit: not settled, since the atoms didn't settle around C on H (3+) and one form of H on C (+), which might pin first. The structures that did settle put it at 0.35 eV or more, counted from the valence-band top into the gap. With the Fermi level at that value, interstitial H (+) costs nothing. This is with chemical potentials, counted from the elements at 0 K, of 0.00 eV for C, −0.32 eV for H and −2.56 eV for O, in equilibrium with elemental C, solid CH₄ from the Materials Project and solid H₂O from the Materials Project. By these energies the crystal can't form from H₂ and O₂ at 1000 K and 1 bar (−0.71 eV for H and −1.10 eV for O).", "In that growth, with the Fermi level at the valence-band top, the formation energies, in the order in which the donors would pin it, are −0.35 eV for interstitial H (+), 0.02 eV for H on O (+), 0.37 eV for the H vacancy (+), 1.09 eV for H on C (+), 3.01 eV for the O vacancy (2+), 1.64 eV for the O vacancy (+, spin 1/2), 3.32 eV for the C vacancy (2+), 2.15 eV for O on H (+), 2.39 eV for the C vacancy (+, spin 1/2), 5.35 eV for O on C (2+) and 4.02 eV for O on C (+, spin 1/2). Where a defect costs more at a greater charge, by these energies it never takes that charge with the Fermi level in the gap. For interstitial C (2+), C on H (+), a lower form of O on C (2+) and a lower form of O on H (+) there is only a rough estimate from PBEsol, by which each would pin the Fermi level later. Interstitial H (+) has 1 O at 0.98 Å.", "n-type limit: 1.01 eV, counted from the conduction-band bottom into the gap. With the Fermi level there, H on C (−) costs nothing. This is in the same growth.", "In that growth, with the Fermi level at the conduction-band bottom, the formation energies, in the order in which the acceptors would pin it, are −1.01 eV for H on C (−), −0.21 eV for interstitial H (−), −0.12 eV for O on H (−), 0.79 eV for the C vacancy (2−), 0.70 eV for the H vacancy (−), 0.78 eV for H on O (−), 3.47 eV for O on C (2−), 2.18 eV for the O vacancy (−, spin 1/2), 4.86 eV for interstitial C (2−), 2.75 eV for C on O (−, spin 1/2), 2.93 eV for interstitial C (−, spin 1/2) and 3.94 eV for C on H (−, spin 1). Where a defect costs more at a greater charge, by these energies it never takes that charge with the Fermi level in the gap. For the C vacancy (−), a lower form of interstitial C (2−), interstitial O (2−), a lower form of C on H (−, spin 1), H on C (3−) and O on C (−) there is only a rough estimate from PBEsol, by which each would pin the Fermi level later. H on C (−) has 1 O at 0.99 Å, where C had 1 O at 1.22 Å, and lies 0.5 Å off the site, and one O atom has moved 1.1 Å off its site.", "HSE06 often falls short in a gap this wide. DD-RSH-CAM, a hybrid whose exact exchange follows the crystal's screening in r²SCAN, puts the band edges 6.0 eV apart, by our DFT code and without spin–orbit coupling. In oxides that is often 0.5 eV or more too wide. With its edges in place of HSE06's, the same defects would give an n-type limit of 1.84 eV. In our tests on four oxides and nitrides, published n-type limits lay within about 0.2 eV of DD-RSH-CAM's, and three p-type ones between the two hybrids'.", "The C vacancy (4+), the C vacancy (3+), the H vacancy (3+), the H vacancy (2+), the O vacancy (4+), the O vacancy (3+), interstitial C (4+), interstitial C (3+), interstitial H (3+), interstitial H (2+), interstitial O (2+), interstitial O (+), C on O (2+), C on O (+), H on C (3+), H on C (2+), H on O (3+), H on O (2+), O on C (4+), O on C (3+), O on H (3+) and O on H (2+) are left out, since each doesn't hold that charge here, and takes electrons from the valence band or from distant atoms. The C vacancy (4−), the C vacancy (3−), the H vacancy (3−), the H vacancy (2−), the O vacancy (2−), interstitial C (4−), interstitial C (3−), interstitial H (3−), interstitial H (2−), interstitial O (4−), interstitial O (3−), C on H (3−), C on H (5−), C on H (2−), C on H (4−), C on O (2−), H on O (3−), H on O (2−), O on C (4−), O on C (3−), O on H (3−) and O on H (2−) are left out, since each doesn't hold that charge here, and gives electrons to the conduction band or to distant atoms. Whether a defect holds a charge was tested only in PBEsol or r²SCAN, so a state that is left out might be held with the Fermi level between r²SCAN's band edge and HSE06's. One of the runs for each of interstitial C (2+) and O on C (2+) gave no usable energy, so a cheaper form may have been missed. A hole or an electron in a wide orbital that is made of a band's own states is taken to move with that band's edge from r²SCAN to HSE06. The formation energies above include that change, which is 0.62 eV for the O vacancy (2+) and 0.72 eV for interstitial C (2−).", "The remaining notes are on the crystal's structure and ground state.", "Its volume ends 7% smaller than in the measured structure from which it began. The calculation leaves out thermal and zero-point expansion."]}, "run_times": {"this_property": ["Our DFT code, r²SCAN single point, 2 runs (80 atoms): 11 s (16 k-points) and 26 s (54 k-points) on 16 vCPUs (AMD EPYC).", "Our DFT code, r²SCAN single point with band energies, 3 runs (80 atoms): from 16 s (16 k-points, bands at 28 k-points) to 32 s (16 k-points, bands at 41 k-points) on 16 vCPUs, summing to 75 s.", "Our DFT code, HSE06 single point with band energies (80 atoms, 8 k-points, bands at 3 k-points): 2.8 min on 32 vCPUs (AMD EPYC).", "Our DFT code, r²SCAN DFPT Γ-point phonons, permittivity and Born charges with their ground state (80 atoms, 16 k-points, further k-points of its own for the field's response): 3.1 min on 16 vCPUs (AMD EPYC).", "pydefect, finite-size charge corrections, 258 runs: 2 to 4 s each on 4 vCPUs, summing to 9.5 min.", "Our DFT code, r²SCAN DFPT permittivity and Born charges with their ground state (80 atoms, 16 k-points, further k-points of its own for the field's response): 38 s on 16 vCPUs (Intel Xeon).", "Our DFT code, RPA@r²SCAN dielectric matrix at one q-point with its ground state (80 atoms, 2 k-points, 2,973 empty bands, 100 eV screening cutoff): 8.4 min on 16 vCPUs (Intel Xeon).", "Our DFT code, DD-RSH-CAM single point (80 atoms, 8 k-points): 2.2 min on 32 vCPUs (Intel Xeon).", "Our DFT code, DD-RSH-CAM's screened stand-in single point with band energies (80 atoms, 8 k-points, bands at 4 k-points): 5.5 min on 32 vCPUs (Intel Xeon).", "Its runs, timed or not, include those on the perfect crystal, and any on an element, but not those behind its hull of competing phases."]}}